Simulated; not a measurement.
{"formula": "AgScO2", "space_group": "R-3m", "property": "point defect", "of": {"defect": "Sc vacancy"}, "method": {"name": "r²SCAN supercell at one k-point, searched from several starting structures in PBEsol, corrected for its size, and set against HSE06's band edges", "program": "VASP 6.6.1, with our DFT code for the band edges and the permittivity, and pydefect 0.10.1 for the correction", "known_error": "This sort of defect wasn't checked systematically, but donors' levels deeper than 0.1 eV were 0.4 eV from measured ones on average, and anion vacancies' 0.6 eV, and localised holes were up to 0.8 eV too deep; formation energies were 0.5 eV off for Schottky and Frenkel pairs, nearly all in halides, and a like calculation of neutral oxygen vacancies was 0.8 eV off."}, "notes": ["Charges from +1 to −3 were calculated, in a supercell of 64 atoms whose images lie 9.7 Å apart. There, at one mean-value k-point, away from Γ, VASP relaxed 30 defect structures with PBEsol, and then, with r²SCAN, the best at each charge that the defect held. A relaxation stops, often at its first step in the second functional, once it is predicted to gain under 4 meV more in the first or 8 meV in the second, and that gain is counted. One that runs out of steps may have up to 50 meV left. The size correction (after Kumagai and Oba) uses a static permittivity of 8.4 to 14.1 by axis.", "At a charge of −1 or above, the vacancy's holes can bond the anions around it in many ways. So further starting structures brought those anions together, or moved one towards the empty site. The most promising new structures, if any, were also relaxed in r²SCAN, and count where it finds them clearly lower. A still lower one isn't ruled out.", "The remaining notes are on the crystal's structure and ground state.", "r²SCAN puts Cu's and Ag's filled d levels too high, so such a compound's gap is typically 0.8 to 1.5 eV too narrow, and can close."], "caution": "Some of these results are doubtful; see the notes after them.", "values": {"host_band_gap_eV": 3.51, "stable_charges": [-1, -2, -3], "further_charges_may_be_stable": true, "transition_levels": [{"charges": "-1/-2", "above_valence_band_eV": null, "below_conduction_band_eV": null}, {"charges": "-2/-3", "above_valence_band_eV": 0.95, "below_conduction_band_eV": 2.56, "kind": "hole localised at the defect"}], "formation_energy_with_fermi_level_at_valence_band_top_eV": {"-1": null, "-2": 6.27, "-3": 7.22}, "formation_energy_with_fermi_level_in_mid_gap_eV": 1.95, "growth_for_these_energies": {"chemical_potentials_from_elements_at_0_K_eV": {"Sc": -8.6}, "in_equilibrium_with": ["elemental Ag", "solid Sc₂O₃ from the Materials Project"]}, "unpaired_electrons": {"-2": 1, "-3": 0}, "capture_of_a_carrier": {"charge_before": -2, "captures": "electron", "zero_phonon_line_eV": 2.56, "relaxation_energy_eV": 0.54, "mean_phonon_energy_meV": 53, "huang_rhys_factor": 10.1, "classical_barrier_to_nonradiative_capture_eV": 1.89, "emission_peak_if_radiative_eV": 2.02, "emission_width_at_300_K_eV": 0.45}}, "structure": {"cell": {"a": 3.204, "c": 18.604}, "sites": [["Ag", "3a", 0, 0, 0], ["Sc", "3b", 0, 0, 0.5], ["O", "6c", 0, 0, 0.1116]], "relaxed_in": "r²SCAN", "starting_structure": "a calculated one from the Materials Project"}, "ground_state": {"method": "r²SCAN", "program": "our DFT code", "energy_above_hull_meV_per_atom": 0, "magnetic_order": "none"}, "notes_on_the_results": {"notes": ["Aligned by the mean electrostatic potential, HSE06's valence-band top lies 0.61 eV below r²SCAN's, and its conduction-band bottom 0.39 eV above r²SCAN's, whose gap is 2.51 eV with the supercell's settings. Unless it is said below, a deep level stays put while those edges move, so its depth changes by that edge's shift.", "The level (−1/−2) isn't given: a further hole may well be held like the one before it, but this method can't show how deeply. At the level (−2/−3) the hole is localised on a single O (one with 1 Ag and 2 Sc neighbours). Its energy is taken from the orbital that it empties, in the distorted cell with that orbital filled, since r²SCAN would spread it out, and moves with the valence-band top from r²SCAN to HSE06. It isn't known whether the defect can turn positive.", "At a charge of −3, its 6 nearest O (at first 2.11 Å away) move about 0.25 Å outwards. At a charge of −2 the defect has the localised hole. 51% of its orbital is on one O, with 18% on one Ag nearby. The O's bond to Ag, of 2.01 Å, shortens by 0.03 Å, and its 2 bonds to Sc, of 2.01 Å, lengthen by 0.13 Å.", "By these energies the crystal can't form from O₂ at 1000 K and 1 bar (−1.10 eV for O), so the growth that needs the least of that gas is taken, whether or not it is the best.", "At a charge of −2 the defect can capture an electron from the conduction-band bottom, which frees 2.56 eV. The atoms then move, by 1.5 amu^½ Å in mass-weighted distance, and give 0.54 eV to phonons, so the emission peaks at 2.02 eV. Of that relaxation, 0.23 eV is the correction for the cell's size, mostly for the ions' polarisation beyond it. The motion and its forces are only those within the cell. By the forces that set off that motion, the phonons' mean energy is 53 meV, and so the Huang–Rhys factor is 10. That makes the band 0.40 eV wide at half its height in the cold, and 0.45 eV at 300 K. The two states' parabolas cross 1.9 eV up, which is the classical barrier to capture without light. Any error in HSE06's gap passes into these energies. Stiff modes rule the phonons' mean energy, so the Huang–Rhys factor is a lower bound. In our tests in GaN, this method's emission peaks were 0.15 to 0.9 eV too low.", "These further numbers aren't settled. States at a charge of 0 and −1 aren't counted, since this method can't put a further, loosely held hole on the same footing as the trapped first one. If they are counted, then by r²SCAN's own states, at +1, 0, −1, −2 and −3, without the trapped one, (0/−1) lies 0.03 eV above the valence-band top, and (−1/−2) lies 0.31 eV above the valence-band top. A carrier in a wide orbital is counted from its band edge there, and moves with it from r²SCAN to HSE06. The energy of so spread a hole depends on the cell. At its one k-point, the perfect crystal's highest filled level lies 0.14 eV below the valence-band top.", "With the Fermi level at the valence-band top, Ag on Sc's site and a distant vacancy of Ag together cost 3.0 eV less, so there this vacancy may turn into such a pair. Whether a charge more positive than −1 is stable isn't known, since that turns on an energy that this method can't give.", "These numbers aren't settled, and are only for information. With the Fermi level at the valence-band top, the formation energy came out at 5.95 eV or less at a charge of 0 and 6.02 eV or less at −1. A bound isn't a run's energy, but that of the next charge with a weakly bound carrier added.", "With the Fermi level less than 1.10 eV below the conduction-band bottom its energy is below zero, so it would form until it had pushed the Fermi level back.", "The size correction reaches 1.9 eV, so the energy at a charge of −3 is less sure. HSE06 often makes so wide a gap too narrow, by a few tenths of an eV or, in the widest, by over 2 eV, so levels may lie further from one edge or both than is given, and one just inside the true gap may be missed. The edges' error also passes into the formation energies of charged states, and of those with a shallow or localised carrier."]}, "run_times": {"this_property": ["Our DFT code, r²SCAN single point (4 atoms, 196 k-points): 5 s on 4 vCPUs (AMD EPYC).", "Our DFT code, HSE06 single point with band energies, 2 runs (4 atoms, 196 k-points): 13 s (bands at 1 k-point) and 21 s (bands at 2 k-points) on 16 vCPUs (AMD EPYC).", "Our DFT code, r²SCAN single point with band energies (4 atoms, 432 k-points, bands at 4 k-points): 6 s on 4 vCPUs (AMD EPYC).", "Our DFT code, r²SCAN DFPT Γ-point phonons, permittivity and Born charges with their ground state (4 atoms, 196 k-points, further k-points of its own for the field's response): 20 s on 4 vCPUs (AMD EPYC).", "pydefect, finite-size charge corrections, 37 runs: 2 to 6 s each on 4 vCPUs, summing to 97 s.", "Its runs, timed or not, include those on the perfect crystal, and any on an element, but not those behind its hull of competing phases."]}}